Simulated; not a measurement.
{"formula": "Fe5Co6Al", "space_group": "Immm", "property": "relaxed structure and formation energy", "method": {"name": "r²SCAN", "program": "dft", "known_error": "On magnetic metals in our tests, it missed measured formation enthalpies by 0.08 eV per atom and volumes by 2% on average. Its competing phases and elements may have used one too. Put on one zero, their energies agreed within 0.13 meV per atom in nine of ten, but about one magnetic run in fifty ended in another state."}, "notes": ["A learned potential took the relaxation's first steps, and DFT finished it. No distortion of lower symmetry was looked for, except any that an order of spins or orbitals brings, so the crystal may be unstable against one.", "The hull is built from a list of measured and predicted phases of these elements, in the same method. Most of those were relaxed by a learned potential and then loosely by DFT, which in a few left the potential's cell as it was.", "In our tests the cohesive energies of 22 transition metals missed by 0.4 eV per atom on average, and a compound carries its elements' errors in proportion.", "The states at the Fermi level are averaged over about 0.1 eV.", "A label such as Fe1 counts that element's sites, in the structure's order.", "The formation energy is relative to ferromagnetic bcc Fe, ferromagnetic fcc Co (lower in r²SCAN than its usual form) and fcc Al.", "Our list of phases has no other structure of this formula, so none was compared.", "r²SCAN puts the magnetic metals Cr, Fe and Co too low in energy beside many of their compounds, so one that has been made can seem unstable, most of all where that element is among its competing phases. In our tests, the formation energies of CoSb, Co₂P, Zr₂Co, HfCo₂, FeGe, FeSi and Cr₃Si lay about 0.1 to 0.2 eV per atom above measured ones, but those of Pt's alloys with Cr or Fe (CrPt₃, FePt, FePt₃ and Fe₃Pt) lay about as far below.", "r²SCAN can give a metal moments that are too large, or that the real one lacks, and can choose the wrong order."], "values": {"formation_energy_eV_per_atom": -0.279, "energy_above_hull_meV_per_atom": 1, "cohesive_energy_eV_per_atom": 4.89, "band_gap_eV": 0.0, "states_at_fermi_level_per_eV_per_atom": 0.19, "unenhanced_sommerfeld_coefficient_mJ_per_K2_per_mol_of_atoms": 0.44, "density_g_per_cm3": 7.97, "volume_Å3_per_atom": 11.45, "magnetic_order": "ferromagnetic", "kind_of_order_is_decided_in_this_method": true, "net_moment_μB_per_formula_unit": 24.81, "dimensions_of_bonding": 3, "is_polar": false, "nearest_neighbours_Å": {"Fe–Co": 2.44, "Co–Al": 2.48}, "neighbours": {"Fe1": "8 Co (4 at 2.44 and 4 at 2.47 Å), 2 Al at 2.84 Å and 4 Fe at 2.84 Å", "Fe2": "8 Co (2 at 2.45, 2 at 2.46 and 4 at 2.47 Å), 2 Al at 2.82 Å and 4 Fe (2 at 2.84 and 2 at 2.85 Å)", "Fe3": "8 Co (4 at 2.44 and 4 at 2.45 Å) and 6 Fe (4 at 2.84 and 2 at 2.85 Å)", "Co1": "6 Fe (4 at 2.44 and 2 at 2.46 Å), 2 Al at 2.48 Å and 6 Co (1 at 2.77, 4 at 2.86 and 1 at 2.91 Å)", "Co2": "7 Fe (1 at 2.44, 3 at 2.45 and 3 at 2.47 Å), 1 Al at 2.49 Å and 6 Co (3 at 2.80, 2 at 2.86 and 1 at 2.88 Å)", "Al": "8 Co (4 at 2.48 and 4 at 2.49 Å) and 6 Fe (4 at 2.82 and 2 at 2.84 Å)"}, "lowest_mixture_of_other_formulas": [{"formula": "Fe3Co4Al", "space_group": "P4/mmm", "share_of_atoms": 0.667, "formation_energy_eV_per_atom": -0.31, "structure_is_from": "Alexandria"}, {"formula": "FeCo", "space_group": "Pm-3m", "share_of_atoms": 0.333, "formation_energy_eV_per_atom": -0.219, "structure_is_from": "the Materials Project"}], "energy_above_that_mixture_meV_per_atom": 1}, "structure": {"cell": {"a": 4.015, "b": 5.678, "c": 12.056}, "sites": [["Fe", "2a", 0, 0, 0], ["Fe", "4i", 0, 0, 0.3353], ["Fe", "4j", 0.5, 0, 0.1671], ["Co", "4h", 0, 0.2561, 0.5], ["Co", "8l", 0, 0.2468, 0.169], ["Al", "2d", 0.5, 0, 0.5]], "relaxed_in": "r²SCAN", "before_relaxation": {"source": "a calculated one from the Alexandria database", "space_group": "Immm", "cell": {"a": 4.027, "b": 5.705, "c": 12.074}, "sites": [["Fe", "2a", 0, 0, 0], ["Fe", "4i", 0, 0, 0.3344], ["Fe", "4j", 0.5, 0, 0.167], ["Co", "4h", 0, 0.2545, 0.5], ["Co", "8l", 0, 0.2476, 0.1684], ["Al", "2d", 0.5, 0, 0.5]]}}, "notes_on_the_results": {"notes": ["The relaxed crystal is itself among the listed phases, one from Alexandria."]}, "run_times": {"relaxation_and_ground_state": ["The learned potential PET-OMat, first guess at the structure, which DFT may not use (12 atoms): 7 s on 4 vCPUs (Intel Xeon).", "r²SCAN single point, 2 runs (12 atoms): 13 s (64 k-points, spin-polarised) and 14 s (320 k-points, light settings) on 4 vCPUs (AMD EPYC).", "r²SCAN single point, 20 runs (spin-polarised): from 6 s (12 atoms, 320 k-points, light settings) to 40 s (24 atoms, 240 k-points, light settings) on 16 vCPUs (AMD EPYC), summing to 6.7 min.", "r²SCAN relaxation, 3 runs (spin-polarised): from 16 s (12 atoms, 243 k-points, 5 steps) to 67 s (24 atoms, 135 k-points, 7 steps) on 16 vCPUs (AMD EPYC), summing to 1.9 min.", "r²SCAN single point, 10 runs (12 atoms, 320 k-points, spin-polarised, light settings): 45 s to 3.8 min each on 16 vCPUs (AMD EPYC), summing to 29 min.", "r²SCAN single point, 7 runs (24 atoms, 160 k-points, spin-polarised, light settings): 3.6 to 6.5 min each on 32 vCPUs (AMD EPYC), summing to 34 min.", "r²SCAN single point, with its SCF unconverged, 5 runs (24 atoms, 160 k-points, spin-polarised, light settings): 3.9 to 5.0 min each on 16 vCPUs (AMD EPYC), summing to 22 min.", "r²SCAN single point with band energies (12 atoms, 576 k-points, bands at 249 k-points, spin-polarised): 38 s on 16 vCPUs (AMD EPYC).", "Together these used 34 vCPU-hours."]}}